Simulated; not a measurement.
{"formula": "TiCoRhGa", "space_group": "F-43m", "property": "magnetic ground state among collinear orders", "method": {"name": "r²SCAN", "program": "dft", "known_error": "On metals of V to Ni other than oxides and halides in our tests, it told rightly whether a magnet has a net moment or is an antiferromagnet in 82 of 96, made strong magnets' net moments 14% too large on average, and gave moments to 13 of 22 that have no magnetic order. Its competing phases and elements may have used any of our builds. Put on one zero, their energies agreed within 0.13 meV per atom in nine of ten, but about one magnetic run in fifty ended in another state."}, "notes": ["The moments are spins alone, and a site's is that within a sphere whose radius is about 0.4 of its atom's shortest bond.", "r²SCAN puts the magnetic metals Cr, Fe and Co too low in energy beside many of their compounds, so one that has been made can seem unstable, most of all where that element is among its competing phases.", "Plain r²SCAN's moments in the antiferromagnetic metals that we tested were about right where the measured ones are large, but 1 to 2 μB too high where those are about 2 μB or less. Plain r²SCAN also gives moments, small or large, to many metals that have no magnetic order."], "caution": "Some of these results are doubtful; see the notes after them.", "values": {"magnetic_order": "antiferromagnetic", "kind_of_order_is_decided_in_this_method": true, "net_moment_μB_per_formula_unit": 0.0, "site_moments_μB": {"Co": [1.42, -1.42], "Rh": [0.12, -0.12]}, "list_of_orders": [{"order": "the ground state's order (spins opposed in 2/3 of the Co–Co pairs at 4.22 Å and none at 5.97 Å)", "energy_meV_per_magnetic_atom": -49}, {"order": "parallel spins", "energy_meV_per_magnetic_atom": 0}, {"order": "spins opposed in 2/3 of the Co–Co pairs at 4.22 Å and 1/3 at 5.97 Å", "energy_meV_per_magnetic_atom": 14.7}, {"order": "spins opposed in half of the Co–Co pairs at 4.22 Å and all at 5.97 Å", "energy_meV_per_magnetic_atom": 166}]}, "structure": {"cell": {"a": 5.972}, "sites": [["Ti", "4a", 0, 0, 0], ["Co", "4c", 0.25, 0.25, 0.25], ["Rh", "4d", 0.75, 0.75, 0.75], ["Ga", "4b", 0.5, 0.5, 0.5]], "relaxed_in": "r²SCAN", "starting_structure": "a calculated one from the Open Quantum Materials Database"}, "ground_state": {"method": "r²SCAN", "program": "dft", "energy_above_hull_meV_per_atom": 10}, "notes_on_the_results": {"notes": ["By their coarse meshes of k-points, the list's energies can be several meV off.", "Spins are opposed in 2/3 of the Co–Co pairs at 4.22 Å and in none at 5.97 Å. The spins form alternating (100) layers, 3.0 Å apart.", "This is the lowest state found from five collinear starts. The list's distances and energies, per Co, are from rougher runs with fewer k-points, on the structure relaxed from parallel spins. With the full k-points, and relaxed only where that promised a gain, this state lies 48 meV per Co below parallel spins. Relaxing this order promised next to no gain, so its structure is the one to which the parallel start relaxed. The list leaves out the state without moments, which lies at +307."]}}